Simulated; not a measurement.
{"formula": "TlCaVCl6", "space_group": "P312", "property": "orbital make-up of the electronic states", "method": {"name": "r²SCAN+U+rVV10 (U = 1 eV on V), with Löwdin's projections of the states", "program": "our DFT code", "known_error": "In our tests on eleven compounds of Cr to Ni, VASP's U, which acts on other orbitals than our DFT code's, gave the d states 1 to 9 points more of the valence edge, in one made the lowest empty state another band's, and moved the d states' centre up by up to 0.4 eV and the anion's p down by up to 0.6 in the five where those were compared, while another choice of orbitals often changes a share by 10 to 60% of itself."}, "notes": ["Our DFT code projects the states on free atoms' orbitals, made orthogonal by Löwdin's method, and our own script averages over energy, so counts and shares are approximate.", "A shell's centre is the mean energy of the middle 80% of its filled states, over all its element's atoms, and its marks are the means around their 10% and 90% points. Its count includes its share of the bonds, so a formally empty shell has one too.", "Energies are from the valence-band top, and states are counted down to −17 eV. A shell may have gaps between its marks, so its centre is a mean and needn't be a level. Weight in a distant band can pull a mark far out, and the centre too.", "The U lowers the filled states of the shell that it acts on and raises the empty ones, so these figures depend on its size.", "The shares of the highest filled and the lowest empty state are means over any states that are degenerate with them. Those within 0.3 eV can differ, since a flatter band nearby can outweigh that state.", "The rest of the states lies in shells that aren't named, such as most elements' outer s, or in no orbital, as between the atoms. Most metals' empty p shells aren't projected on, so their neighbours' counts and shares take in part of that weight.", "The empty d shell of Ca is projected on for the shares, and not for the counts.", "The d shell of Ca is wide enough to take in part of the neighbours' states, so its weight in the filled states can be too high.", "These states are calculated without spin–orbit coupling, which would split Tl 6p.", "The remaining notes are on the crystal's structure and ground state.", "In our tests on five chlorides and bromides, the gap in r²SCAN with a U was up to 1.5 eV too narrow.", "r²SCAN+U+rVV10 can choose the wrong magnetic order, or give one to a crystal that really has none."], "caution": "The crystal's structure or ground state is in some doubt; see the notes after the results.", "structure": {"cell": {"a": 6.719, "c": 6.679}, "sites": [["Tl", "1a", 0, 0, 0], ["Ca", "1d", "1/3", "2/3", 0.5], ["V", "1f", "2/3", "1/3", 0.5], ["Cl", "6l", 0.3834, 0.0358, 0.7092]], "relaxed_in": "r²SCAN+U+rVV10 (U = 1 eV on V)", "starting_structure": "a calculated one from the Alexandria database"}, "values": {"filled_shells": {"Tl 6s": {"electrons_per_atom": 2.0, "centre_eV": -3.11, "lower_mark_eV": -4.8, "upper_mark_eV": -0.7}, "Tl 6p": {"electrons_per_atom": 0.7, "centre_eV": null, "lower_mark_eV": null, "upper_mark_eV": -1.8}, "V 3d": {"electrons_per_atom": 3.4, "centre_eV": -2.01, "lower_mark_eV": -4.8, "upper_mark_eV": -0.2}, "Cl 3p": {"electrons_per_atom": 5.6, "centre_eV": -2.44, "lower_mark_eV": -3.8, "upper_mark_eV": -1.3}}, "shares_within_0.3_eV_of_the_valence_band_top_percent": {"V 3d": 59, "Cl 3p": 34, "Tl 6s": 5, "Ca 3d": 1, "Tl 6p": 1, "the rest": 1}, "shares_within_0.3_eV_of_the_conduction_band_bottom_percent": {"V 3d": 86, "Cl 3p": 12, "Tl 6p": 1, "the rest": 1}, "shares_of_the_highest_filled_state_percent": {"V 3d": 48, "Cl 3p": 36, "Tl 6s": 14, "Ca 3d": 2, "the rest": 1}, "shares_of_the_lowest_empty_state_percent": {"V 3d": 88, "Cl 3p": 9, "the rest": 2}, "other_spins_edge_below_the_valence_band_top_eV": 0.29, "other_spins_edge_above_the_conduction_band_bottom_eV": 1.2, "top_and_bottom_have_opposite_spins": false}, "ground_state": {"method": "r²SCAN+U+rVV10", "program": "our DFT code", "energy_above_hull_meV_per_atom": 45, "magnetic_order": "ferromagnetic", "kind_of_order_is_decided_in_this_method": false}, "notes_on_the_results": {"notes": ["Part of Tl 6p lies far down, among the s bands, which pull its lower mark down to −14.7 eV, and can pull its centre too, which comes out at −5.59 eV, so neither is given as a value.", "The remaining notes are on the crystal's structure and ground state.", "The magnetic order is undecided, since the lowest states are too close to rank with confidence.", "The gap depends on the order: in r²SCAN+U+rVV10 and on the same k-points, another state, with opposed spins and no net moment, has a gap that is 0.17 eV wider.", "The electrons with a U may settle in several states, and this is the lowest that a search found in this cell."]}, "run_times": {"this_property": ["Our DFT code, r²SCAN+U+rVV10 single point with density of states, 2 runs (9 atoms, 100 k-points, 900-point k-mesh for the density of states, spin-polarised): 50 to 58 s each on 16 vCPUs (Intel Xeon).", "Of these, the runs added for the analysis of the shells (methods run: r²SCAN+U+rVV10) used 15 vCPU-minutes.", "Of these, the runs added for the analysis of the band edges (methods run: r²SCAN+U+rVV10) used 13 vCPU-minutes.", "A calculation may also rest on runs that weren't added for it."]}}